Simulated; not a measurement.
{"material": "amorphous Ta₀.₈Ba₀.₂O₂.₂ on SiGe₃", "family": "amorphous insulators on silicon, germanium and other cubic channels", "design": {"channel": "SiGe3", "host": "Ta", "guest": "Ba", "share": 0.2, "nitrogen": 0}, "what": "one periodic stack of amorphous Ta₀.₈Ba₀.₂O₂.₂ and SiGe₃(001), with two interfaces", "formula": "Ba7Ta28Ge64O93Si24", "method": "A stack is periodic, with two abrupt interfaces on SiGe₃(001), and has no native oxide, interlayer, hydrogen or fixed charge. The insulator has just enough extra anions to take the electrons of the faces' cut bonds. The channel is an unstrained, ordered cell of eight atoms, and not a random alloy. The insulator was melted and quenched between the faces by the learned potential PET-MAD, with every mass set to 25 u, under restraints that keep the channel whole, its back bonds free of anions, the anions apart and the film unpolarised. Then r²SCAN relaxed it for up to about eight steps at one k-point, with the channel's inner planes held, and lined up the two sides by the potentials at their atoms. The insulator's edges are medians over 6 cells of the glass alone, which PET-MAD quenched and r²SCAN relaxed. They are from PBE0 with 1/ε∞ of exact exchange, in one snapshot of PET-MAD's zero-point and 300 K vibrations. The channel's edges are HSE06's at r²SCAN's lattice, with the valence edge raised as spin–orbit coupling raises r²SCAN's. The code is our DFT code, but for the channel's lattice and spin–orbit shift and the glass's ε∞, which are VASP's.", "check_against_measurements": {"summary": "This method failed its check, against internal photoemission from one group on 12 channels and photoemission from seven groups on silicon. Between channels, a change in the insulator's conduction edge over the channel's valence edge was 0.68 eV off (root mean square), where 0.5 was allowed and predicting no change gives 0.70. A change of insulator was 0.69 eV off for electrons, against 0.64, and 0.87 for holes, against 0.92. Without silica, both were about twice as far off as predicting no change. Against internal photoemission, the conduction edges of insulators other than silica lay 0.5 eV too low on silicon, on average, and 0.5 eV too high on germanium. Barriers for holes were 0.7 eV too high on average, and Al₂O₃'s and HfO₂'s on silicon 0.9 to 2.3 eV too high. Nine of the alloy channels weren't compared, SiGe among them. The channel's gap, which the barrier for electrons subtracts, is unchecked, as are the density, the permittivity and the bonds.", "properties": {}}, "caveats": ["The potential feels no long-range field, and it sets where the ions near the interface end up, and so the interface's dipole. Melting eight pairs again in r²SCAN moved their mean barriers by up to 0.7 eV, and the standard errors leave that out.", "A stack has a gap if r²SCAN gives it over 0.3 eV at its one k-point. The others are averaged in, and the mean is unsound if they are the majority.", "By our own rule, a cell is partly crystallised if its cations' strongest Bragg peak is over half a perfect crystal's. Glassy ones have 0.15 to 0.4 of it, and some lie between.", "The hybrid's gaps of these glasses can miss those of real films by about 2 eV either way. Silica's is 9.9 eV against a measured 8.9 (Afanas'ev and Stesmans, 2000)."], "this_stack": {"electron_barrier_ev": 1.772, "hole_barrier_ev": 3.114, "r2scan_gap_at_one_k_point_ev": 1.094}, "mean_of_all_stacks": {"electron_barrier_ev": 1.442, "hole_barrier_ev": 3.443, "percent_with_a_gap": 100.0}, "partly_crystallised": false, "strongest_bragg_peak_of_the_cations": 0.21, "mean_atom_of_the_channel_faces": {"bonds_to_insulator_anions": 2.062, "bonds_to_insulator_cations": 0.0, "bonds_along_the_face": 0.0, "share_with_under_four_bonds": 0.0}, "largest_force_left_ev_angstrom": 0.573, "quench_ps": 14.1, "structure_from_learned_potential": {"lattice_angstrom": [[11.229, 0.0, 0.0], [0.0, 11.229, 0.0], [0.0, 0.0, 32.133]], "sites_fractional": [["Ge", 0.9543, 0.967, 0.4311], ["Ge", 0.2334, 0.2607, 0.4405], ["Ge", 0.0132, 0.529, 0.4413], ["Ge", 0.2422, 0.7424, 0.4328], ["Ge", 0.5402, 0.0361, 0.4343], ["Ge", 0.7502, 0.2402, 0.4359], ["Ge", 0.5544, 0.5415, 0.4386], ["Ge", 0.7613, 0.7505, 0.4223], ["Ge", 0.3769, 0.1411, 0.3968], ["Ge", 0.3846, 0.619, 0.3948], ["Ge", 0.8664, 0.1202, 0.3879], ["Ge", 0.8844, 0.6165, 0.3854], ["Si", 0.1222, 0.385, 0.3931], ["Si", 0.1228, 0.8807, 0.3926], ["Si", 0.6346, 0.3825, 0.3945], ["Si", 0.6303, 0.8861, 0.3887], ["Si", 0.2533, 0.0048, 0.3525], ["Si", 0.2523, 0.4993, 0.3508], ["Si", 0.7473, 0.001, 0.3454], ["Si", 0.7508, 0.4954, 0.348], ["Ge", 0.0026, 0.2535, 0.3506], ["Ge", 0.0072, 0.7552, 0.3476], ["Ge", 0.505, 0.259, 0.3513], ["Ge", 0.4996, 0.7542, 0.3504], ["Ge", 0.1264, 0.1236, 0.3058], ["Ge", 0.3736, 0.3764, 0.3058], ["Ge", 0.1264, 0.6236, 0.3058], ["Ge", 0.3736, 0.8764, 0.3058], ["Ge", 0.6264, 0.1236, 0.3058], ["Ge", 0.8736, 0.3764, 0.3058], ["Ge", 0.6264, 0.6236, 0.3058], ["Ge", 0.8736, 0.8764, 0.3058], ["Ge", 0.0014, 0.9986, 0.2611], ["Ge", 0.2486, 0.2514, 0.2611], ["Ge", 0.0014, 0.4986, 0.2611], ["Ge", 0.2486, 0.7514, 0.2611], ["Ge", 0.5014, 0.9986, 0.2611], ["Ge", 0.7486, 0.2514, 0.2611], ["Ge", 0.5014, 0.4986, 0.2611], ["Ge", 0.7486, 0.7514, 0.2611], ["Ge", 0.3736, 0.1236, 0.2174], ["Ge", 0.3736, 0.6236, 0.2174], ["Ge", 0.8736, 0.1236, 0.2174], ["Ge", 0.8736, 0.6236, 0.2174], ["Si", 0.1264, 0.3764, 0.2174], ["Si", 0.1264, 0.8764, 0.2174], ["Si", 0.6264, 0.3764, 0.2174], ["Si", 0.6264, 0.8764, 0.2174], ["Si", 0.2486, 0.9986, 0.1747], ["Si", 0.2486, 0.4986, 0.1747], ["Si", 0.7486, 0.9986, 0.1747], ["Si", 0.7486, 0.4986, 0.1747], ["Ge", 0.0014, 0.2514, 0.1747], ["Ge", 0.0014, 0.7514, 0.1747], ["Ge", 0.5014, 0.2514, 0.1747], ["Ge", 0.5014, 0.7514, 0.1747], ["Ge", 0.1264, 0.1236, 0.131], ["Ge", 0.3736, 0.3764, 0.131], ["Ge", 0.1264, 0.6236, 0.131], ["Ge", 0.3736, 0.8764, 0.131], ["Ge", 0.6264, 0.1236, 0.131], ["Ge", 0.8736, 0.3764, 0.131], ["Ge", 0.6264, 0.6236, 0.131], ["Ge", 0.8736, 0.8764, 0.131], ["Ge", 0.0025, 0.9979, 0.0854], ["Ge", 0.2431, 0.2535, 0.0837], ["Ge", 0.0002, 0.496, 0.0832], ["Ge", 0.2557, 0.7426, 0.0861], ["Ge", 0.5014, 0.9964, 0.0896], ["Ge", 0.7465, 0.2569, 0.0872], ["Ge", 0.5031, 0.4961, 0.0829], ["Ge", 0.7545, 0.7445, 0.0846], ["Ge", 0.3684, 0.1109, 0.0467], ["Ge", 0.3674, 0.609, 0.0374], ["Ge", 0.8602, 0.1194, 0.0463], ["Ge", 0.8726, 0.6161, 0.0359], ["Si", 0.1145, 0.3682, 0.0356], ["Si", 0.136, 0.8726, 0.0448], ["Si", 0.6358, 0.3788, 0.0386], ["Si", 0.625, 0.875, 0.0474], ["Si", 0.2808, 0.9644, 0.0019], ["Si", 0.2106, 0.5157, 0.993], ["Si", 0.7188, 0.0152, 0.0048], ["Si", 0.7769, 0.471, 0.9881], ["Ge", 0.9606, 0.2406, 0.9943], ["Ge", 0.0259, 0.7427, 0.9991], ["Ge", 0.5188, 0.2161, 0.0093], ["Ge", 0.4897, 0.7658, 0.0046], ["Ta", 0.9314, 0.3252, 0.5226], ["O", 0.8134, 0.9614, 0.8033], ["O", 0.2567, 0.8176, 0.8819], ["O", 0.1421, 0.6308, 0.4589], ["O", 0.3397, 0.5866, 0.5118], ["O", 0.1819, 0.2948, 0.8579], ["O", 0.8475, 0.8244, 0.7239], ["O", 0.2749, 0.1335, 0.791], ["O", 0.8752, 0.2401, 0.811], ["O", 0.8632, 0.0328, 0.6364], ["O", 0.4987, 0.245, 0.7192], ["O", 0.1623, 0.134, 0.4597], ["Ba", 0.6596, 0.1677, 0.7804], ["O", 0.5104, 0.5157, 0.9531], ["O", 0.0515, 0.2164, 0.5293], ["Ta", 0.1859, 0.4301, 0.8942], ["Ta", 0.51, 0.8386, 0.7779], ["Ba", 0.8232, 0.385, 0.8759], ["O", 0.0963, 0.4318, 0.6447], ["Ta", 0.225, 0.9695, 0.9003], ["O", 0.6469, 0.6447, 0.6499], ["O", 0.2547, 0.2264, 0.6675], ["O", 0.5911, 0.4882, 0.8773], ["O", 0.0344, 0.8525, 0.6148], ["O", 0.8472, 0.3187, 0.4688], ["Ba", 0.6467, 0.8707, 0.6749], ["O", 0.8252, 0.2949, 0.7204], ["Ta", 0.1927, 0.8042, 0.6155], ["O", 0.4926, 0.763, 0.5212], ["O", 0.495, 0.237, 0.8331], ["O", 0.7509, 0.4601, 0.6089], ["O", 0.2633, 0.8823, 0.6569], ["Ta", 0.3153, 0.5041, 0.7632], ["Ta", 0.1355, 0.3173, 0.6871], ["O", 0.0901, 0.8729, 0.4945], ["O", 0.276, 0.3592, 0.4818], ["Ta", 0.7884, 0.8197, 0.8401], ["O", 0.4737, 0.0647, 0.6549], ["O", 0.0966, 0.6319, 0.5426], ["O", 0.7918, 0.2783, 0.5512], ["Ta", 0.3222, 0.2168, 0.8343], ["O", 0.6188, 0.1067, 0.9873], ["O", 0.5217, 0.3057, 0.6293], ["O", 0.5755, 0.7461, 0.9589], ["Ta", 0.8487, 0.1657, 0.6761], ["O", 0.249, 0.4467, 0.9504], ["O", 0.9522, 0.4657, 0.7776], ["Ta", 0.7553, 0.6372, 0.6086], ["O", 0.7984, 0.9611, 0.9674], ["O", 0.7867, 0.8096, 0.6142], ["O", 0.2789, 0.8272, 0.5654], ["Ta", 0.0982, 0.0503, 0.5105], ["O", 0.4929, 0.9776, 0.5606], ["Ba", 0.3477, 0.1727, 0.5913], ["O", 0.9193, 0.0789, 0.7232], ["O", 0.384, 0.3726, 0.8826], ["Ta", 0.6131, 0.0553, 0.5309], ["O", 0.8413, 0.9291, 0.8855], ["Ta", 0.8906, 0.9297, 0.5909], ["O", 0.8967, 0.7983, 0.5447], ["Ta", 0.9149, 0.94, 0.7555], ["O", 0.007, 0.8385, 0.9533], ["O", 0.5025, 0.9859, 0.4853], ["O", 0.5129, 0.9966, 0.7681], ["O", 0.9978, 0.2344, 0.6629], ["Ta", 0.9357, 0.3111, 0.7647], ["O", 0.2202, 0.5734, 0.8679], ["Ta", 0.5091, 0.5967, 0.5412], ["O", 0.5352, 0.4944, 0.4885], ["O", 0.3509, 0.3694, 0.7979], ["O", 0.3197, 0.0815, 0.8746], ["O", 0.5552, 0.4347, 0.5632], ["Ta", 0.5662, 0.1884, 0.6728], ["O", 0.6546, 0.1295, 0.4648], ["Ta", 0.513, 0.4161, 0.8299], ["O", 0.4405, 0.5433, 0.7329], ["O", 0.6463, 0.3996, 0.8007], ["O", 0.716, 0.714, 0.8828], ["O", 0.4376, 0.5698, 0.8161], ["O", 0.6392, 0.2956, 0.9184], ["O", 0.6507, 0.6665, 0.4485], ["O", 0.1862, 0.6407, 0.6261], ["O", 0.0688, 0.9987, 0.8891], ["Ta", 0.3346, 0.6857, 0.846], ["O", 0.9524, 0.0512, 0.4766], ["Ba", 0.3048, 0.0304, 0.721], ["O", 0.752, 0.9991, 0.5541], ["O", 0.0468, 0.4331, 0.4864], ["Ba", 0.4372, 0.521, 0.6551], ["O", 0.4295, 0.2641, 0.9667], ["O", 0.2125, 0.4531, 0.7184], ["O", 0.3814, 0.8714, 0.9858], ["Ta", 0.6027, 0.6332, 0.9166], ["O", 0.236, 0.633, 0.7884], ["O", 0.0304, 0.4403, 0.9034], ["O", 0.3707, 0.8169, 0.81], ["O", 0.6719, 0.6419, 0.5583], ["O", 0.0119, 0.0145, 0.56], ["Ba", 0.0259, 0.6614, 0.7508], ["Ta", 0.6623, 0.3337, 0.5893], ["O", 0.9323, 0.6143, 0.6176], ["O", 0.9165, 0.6193, 0.4772], ["Ta", 0.3797, 0.8832, 0.5217], ["Ta", 0.4988, 0.3672, 0.9272], ["O", 0.0853, 0.2608, 0.7409], ["O", 0.965, 0.1366, 0.9502], ["O", 0.2633, 0.031, 0.5271], ["O", 0.9645, 0.4388, 0.5634], ["O", 0.7405, 0.543, 0.9463], ["O", 0.6942, 0.0945, 0.699], ["O", 0.4586, 0.6841, 0.8855], ["O", 0.6508, 0.7888, 0.8054], ["O", 0.8658, 0.3609, 0.9748], ["O", 0.127, 0.6293, 0.9802], ["O", 0.2053, 0.4362, 0.5666], ["Ta", 0.9326, 0.9743, 0.9306], ["Ta", 0.0663, 0.5316, 0.5998], ["O", 0.0677, 0.8924, 0.7614], ["O", 0.4274, 0.6249, 0.5881], ["O", 0.4905, 0.7868, 0.7254], ["O", 0.9055, 0.7343, 0.8186], ["O", 0.8685, 0.8408, 0.4513], ["Ta", 0.0001, 0.7355, 0.5084], ["Ta", 0.2099, 0.4919, 0.513], ["O", 0.5742, 0.1975, 0.5537], ["O", 0.3145, 0.8333, 0.4698], ["O", 0.2257, 0.0104, 0.9576], ["O", 0.7275, 0.2344, 0.6389]]}, "structure_after_r2scan": {"lattice_angstrom": [[11.229, 0.0, 0.0], [0.0, 11.229, 0.0], [0.0, 0.0, 32.133]], "sites_fractional": [["Ge", 0.9539, 0.9637, 0.4329], ["Ge", 0.2351, 0.2594, 0.4415], ["Ge", 0.0096, 0.5261, 0.4417], ["Ge", 0.2399, 0.74, 0.4348], ["Ge", 0.5381, 0.0314, 0.4354], ["Ge", 0.7469, 0.2375, 0.4367], ["Ge", 0.5506, 0.542, 0.4383], ["Ge", 0.759, 0.749, 0.4249], ["Ge", 0.3783, 0.141, 0.3986], ["Ge", 0.3817, 0.6208, 0.3955], ["Ge", 0.8665, 0.1174, 0.3895], ["Ge", 0.8821, 0.6168, 0.3866], ["Si", 0.1228, 0.3838, 0.3948], ["Si", 0.1221, 0.8782, 0.3945], ["Si", 0.6346, 0.3832, 0.3955], ["Si", 0.632, 0.8858, 0.39], ["Si", 0.2524, 0.0037, 0.353], ["Si", 0.2516, 0.4986, 0.3509], ["Si", 0.7472, 0.0009, 0.3456], ["Si", 0.7508, 0.4954, 0.348], ["Ge", 0.0024, 0.2532, 0.3509], ["Ge", 0.0066, 0.7549, 0.3481], ["Ge", 0.5054, 0.2583, 0.3514], ["Ge", 0.4997, 0.7543, 0.3506], ["Ge", 0.1264, 0.1236, 0.3058], ["Ge", 0.3736, 0.3764, 0.3058], ["Ge", 0.1264, 0.6236, 0.3058], ["Ge", 0.3736, 0.8764, 0.3058], ["Ge", 0.6264, 0.1236, 0.3058], ["Ge", 0.8736, 0.3764, 0.3058], ["Ge", 0.6264, 0.6236, 0.3058], ["Ge", 0.8736, 0.8764, 0.3058], ["Ge", 0.0014, 0.9986, 0.2611], ["Ge", 0.2486, 0.2514, 0.2611], ["Ge", 0.0014, 0.4986, 0.2611], ["Ge", 0.2486, 0.7514, 0.2611], ["Ge", 0.5014, 0.9986, 0.2611], ["Ge", 0.7486, 0.2514, 0.2611], ["Ge", 0.5014, 0.4986, 0.2611], ["Ge", 0.7486, 0.7514, 0.2611], ["Ge", 0.3736, 0.1236, 0.2174], ["Ge", 0.3736, 0.6236, 0.2174], ["Ge", 0.8736, 0.1236, 0.2174], ["Ge", 0.8736, 0.6236, 0.2174], ["Si", 0.1264, 0.3764, 0.2174], ["Si", 0.1264, 0.8764, 0.2174], ["Si", 0.6264, 0.3764, 0.2174], ["Si", 0.6264, 0.8764, 0.2174], ["Si", 0.2486, 0.9986, 0.1747], ["Si", 0.2486, 0.4986, 0.1747], ["Si", 0.7486, 0.9986, 0.1747], ["Si", 0.7486, 0.4986, 0.1747], ["Ge", 0.0014, 0.2514, 0.1747], ["Ge", 0.0014, 0.7514, 0.1747], ["Ge", 0.5014, 0.2514, 0.1747], ["Ge", 0.5014, 0.7514, 0.1747], ["Ge", 0.1264, 0.1236, 0.131], ["Ge", 0.3736, 0.3764, 0.131], ["Ge", 0.1264, 0.6236, 0.131], ["Ge", 0.3736, 0.8764, 0.131], ["Ge", 0.6264, 0.1236, 0.131], ["Ge", 0.8736, 0.3764, 0.131], ["Ge", 0.6264, 0.6236, 0.131], ["Ge", 0.8736, 0.8764, 0.131], ["Ge", 0.0024, 0.9984, 0.0867], ["Ge", 0.2426, 0.254, 0.0847], ["Ge", 0.9989, 0.4967, 0.0833], ["Ge", 0.2551, 0.7428, 0.0864], ["Ge", 0.4998, 0.9983, 0.0901], ["Ge", 0.7454, 0.2581, 0.0877], ["Ge", 0.5016, 0.4966, 0.0836], ["Ge", 0.754, 0.7448, 0.0857], ["Ge", 0.3688, 0.1153, 0.0467], ["Ge", 0.3648, 0.6072, 0.0374], ["Ge", 0.8605, 0.1191, 0.0478], ["Ge", 0.8704, 0.6188, 0.036], ["Si", 0.1146, 0.3678, 0.0362], ["Si", 0.1348, 0.8746, 0.0456], ["Si", 0.6332, 0.3798, 0.0388], ["Si", 0.6248, 0.8754, 0.049], ["Si", 0.28, 0.9676, 0.0036], ["Si", 0.209, 0.5135, 0.9932], ["Si", 0.7186, 0.0155, 0.007], ["Si", 0.7737, 0.4724, 0.9899], ["Ge", 0.9577, 0.2433, 0.9969], ["Ge", 0.0273, 0.7421, 0.0011], ["Ge", 0.5192, 0.2185, 0.0089], ["Ge", 0.4869, 0.7664, 0.0082], ["Ta", 0.9333, 0.3192, 0.5234], ["O", 0.8237, 0.9489, 0.8056], ["O", 0.254, 0.8279, 0.8859], ["O", 0.1392, 0.6296, 0.4611], ["O", 0.3354, 0.5856, 0.5137], ["O", 0.1849, 0.3097, 0.849], ["O", 0.8499, 0.8196, 0.7267], ["O", 0.3087, 0.1321, 0.7888], ["O", 0.8713, 0.2237, 0.813], ["O", 0.8676, 0.0327, 0.6389], ["O", 0.5224, 0.2783, 0.717], ["O", 0.1633, 0.1335, 0.4617], ["Ba", 0.6548, 0.1742, 0.7807], ["O", 0.5085, 0.5107, 0.9548], ["O", 0.0559, 0.2138, 0.5314], ["Ta", 0.1885, 0.4294, 0.8932], ["Ta", 0.5199, 0.879, 0.7979], ["Ba", 0.8244, 0.4047, 0.8726], ["O", 0.0816, 0.4369, 0.6485], ["Ta", 0.2243, 0.9828, 0.9014], ["O", 0.6473, 0.6475, 0.655], ["O", 0.2631, 0.2472, 0.6697], ["O", 0.5849, 0.4927, 0.8781], ["O", 0.0332, 0.8531, 0.6175], ["O", 0.839, 0.3127, 0.472], ["Ba", 0.6494, 0.871, 0.6807], ["O", 0.8366, 0.2941, 0.7242], ["Ta", 0.1901, 0.7991, 0.6164], ["O", 0.4881, 0.7562, 0.5278], ["O", 0.5019, 0.2561, 0.8354], ["O", 0.7463, 0.4613, 0.6135], ["O", 0.2672, 0.8682, 0.6587], ["Ta", 0.3105, 0.5275, 0.7657], ["Ta", 0.1374, 0.3269, 0.6899], ["O", 0.0891, 0.8711, 0.4956], ["O", 0.274, 0.3601, 0.4829], ["Ta", 0.7886, 0.8143, 0.8434], ["O", 0.4693, 0.0722, 0.6606], ["O", 0.0889, 0.6309, 0.5431], ["O", 0.8023, 0.2641, 0.5552], ["Ta", 0.3301, 0.2271, 0.8322], ["O", 0.6214, 0.1089, 0.9893], ["O", 0.5299, 0.2995, 0.6269], ["O", 0.5701, 0.7443, 0.9621], ["Ta", 0.8572, 0.1641, 0.6784], ["O", 0.2487, 0.4469, 0.9506], ["O", 0.9524, 0.4486, 0.7883], ["Ta", 0.7504, 0.6389, 0.6115], ["O", 0.797, 0.9603, 0.9697], ["O", 0.7849, 0.8116, 0.6174], ["O", 0.2801, 0.8229, 0.5676], ["Ta", 0.0989, 0.0478, 0.5114], ["O", 0.4912, 0.9777, 0.5612], ["Ba", 0.3558, 0.1683, 0.5923], ["O", 0.9254, 0.0782, 0.7265], ["O", 0.3771, 0.3747, 0.8832], ["Ta", 0.6154, 0.0513, 0.5312], ["O", 0.8416, 0.9245, 0.8886], ["Ta", 0.89, 0.9282, 0.5925], ["O", 0.8962, 0.7949, 0.5469], ["Ta", 0.9204, 0.9359, 0.7572], ["O", 0.0067, 0.8401, 0.9561], ["O", 0.5045, 0.9768, 0.4863], ["O", 0.549, 0.0117, 0.826], ["O", 0.008, 0.2282, 0.6665], ["Ta", 0.943, 0.2979, 0.7692], ["O", 0.2099, 0.5817, 0.8722], ["Ta", 0.5069, 0.5854, 0.5416], ["O", 0.5246, 0.4919, 0.4877], ["O", 0.3621, 0.3807, 0.7941], ["O", 0.3117, 0.1, 0.8747], ["O", 0.582, 0.4269, 0.5569], ["Ta", 0.5746, 0.1919, 0.6738], ["O", 0.6509, 0.1256, 0.4655], ["Ta", 0.5155, 0.4291, 0.8279], ["O", 0.417, 0.5981, 0.733], ["O", 0.65, 0.4167, 0.7993], ["O", 0.7099, 0.7154, 0.8873], ["O", 0.4274, 0.58, 0.8185], ["O", 0.6455, 0.3022, 0.9185], ["O", 0.6468, 0.6661, 0.4512], ["O", 0.1816, 0.6362, 0.6254], ["O", 0.0666, 0.0076, 0.8923], ["Ta", 0.3255, 0.6944, 0.8502], ["O", 0.9515, 0.0502, 0.478], ["Ba", 0.2899, 0.0238, 0.7192], ["O", 0.7518, 0.9954, 0.5565], ["O", 0.0425, 0.4297, 0.4872], ["Ba", 0.4564, 0.505, 0.6621], ["O", 0.4338, 0.2593, 0.9646], ["O", 0.2065, 0.465, 0.7228], ["O", 0.3792, 0.8715, 0.9895], ["Ta", 0.5967, 0.6338, 0.9194], ["O", 0.2213, 0.6421, 0.7937], ["O", 0.0341, 0.4221, 0.905], ["O", 0.3678, 0.8233, 0.8146], ["O", 0.6653, 0.6435, 0.5622], ["O", 0.0093, 0.0118, 0.5607], ["Ba", 0.0082, 0.6478, 0.7568], ["Ta", 0.6727, 0.3303, 0.5895], ["O", 0.9276, 0.6157, 0.6176], ["O", 0.9119, 0.6149, 0.4777], ["Ta", 0.3801, 0.8797, 0.5236], ["Ta", 0.5012, 0.3667, 0.9258], ["O", 0.0955, 0.2613, 0.7439], ["O", 0.9651, 0.1367, 0.9544], ["O", 0.2625, 0.0258, 0.5293], ["O", 0.9576, 0.4356, 0.5642], ["O", 0.7372, 0.5429, 0.9479], ["O", 0.6976, 0.097, 0.7019], ["O", 0.4513, 0.6865, 0.8889], ["O", 0.652, 0.7791, 0.8083], ["O", 0.8633, 0.3626, 0.978], ["O", 0.1258, 0.6281, 0.9815], ["O", 0.1971, 0.4365, 0.5672], ["Ta", 0.9321, 0.9748, 0.9332], ["Ta", 0.0596, 0.5295, 0.6004], ["O", 0.0705, 0.8825, 0.7647], ["O", 0.4269, 0.5769, 0.5897], ["O", 0.5083, 0.9257, 0.7435], ["O", 0.9026, 0.7161, 0.8268], ["O", 0.8707, 0.8356, 0.4545], ["Ta", 0.9935, 0.7349, 0.508], ["Ta", 0.2047, 0.4929, 0.5136], ["O", 0.5782, 0.1926, 0.5542], ["O", 0.3166, 0.8281, 0.4716], ["O", 0.2302, 0.0171, 0.9591], ["O", 0.7362, 0.2362, 0.6426]]}, "definitions": "The barrier for holes is the channel's valence edge less the insulator's, and that for electrons is the insulator's conduction edge less the channel's. By our own rule, the glass's valence edge passes over one filled level for every 20 anions, which in oxides usually puts it 0.2 to 0.7 eV under the highest, and with nitrogen can put it further. Its conduction edge passes over up to as many empty levels that are spread over fewer than ten atoms.", "run_times": ["r²SCAN and HSE06 on the channel's crystal in our DFT code (8 atoms): 227 s on 16 vCPUs (AMD EPYC).", "melt, quench and vibrations of the glass with PET-MAD, 6 runs (96 atoms): 2,279 to 2,693 s each on 4 vCPUs (AMD EPYC).", "r²SCAN relaxation of the glass in our DFT code, 6 runs (96 atoms): 522 to 779 s each on 16 vCPUs (AMD EPYC, Intel Xeon).", "levels of the glass in our DFT code, once with HSE06 and twice with dielectric-dependent PBE0, 6 runs (96 atoms): 203 to 395 s each on 16 vCPUs (AMD EPYC).", "melt and quench of the insulator on the channel with PET-MAD, 10 runs (216 atoms): 884 to 1,114 s each on 16 vCPUs (AMD EPYC, Intel Xeon).", "r²SCAN relaxation of the stack in our DFT code, 10 runs (216 atoms): 244 to 670 s each on 16 vCPUs (AMD EPYC, Intel Xeon)."]}